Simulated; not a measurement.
{"formula": "Cu9O2(SeO3)4Cl6", "space_group": "P1", "property": "orbital make-up of the electronic states", "method": {"name": "r²SCAN+U (U = 3 eV on Cu), with Löwdin's projections of the states", "program": "our DFT code", "known_error": "In our tests on eleven compounds of Cr to Ni, VASP's U, which acts on other orbitals than our DFT code's, gave the d states 1 to 9 points more of the valence edge, in one made the lowest empty state another band's, and moved the d states' centre up by up to 0.4 eV and the anion's p down by up to 0.6 in the five where those were compared, while another choice of orbitals often changes a share by 10 to 60% of itself."}, "notes": ["Our DFT code projects the states on free atoms' orbitals, made orthogonal by Löwdin's method, and our own script averages over energy, so counts and shares are approximate.", "A shell's centre is the mean energy of the middle 80% of its filled states, over all its element's atoms, and its marks are the means around their 10% and 90% points. Its count includes its share of the bonds, so a formally empty shell has one too.", "What a shell has below the lowest energy that is counted, as in the 2s bands of N, O and F, is left out, so its count can be short.", "Energies are from the valence-band top, and states are counted down to −12 eV. A shell may have gaps between its marks, so its centre is a mean and needn't be a level. Weight in a distant band can pull a mark far out, and the centre too.", "The U lowers the filled states of the shell that it acts on and raises the empty ones, so these figures depend on its size.", "The shares of the highest filled and the lowest empty state are means over any states that are degenerate with them. Those within 0.3 eV can differ, since a flatter band nearby can outweigh that state.", "The rest of the states lies in shells that aren't named, such as most elements' outer s, or in no orbital, as between the atoms. Most metals' empty p shells aren't projected on, so their neighbours' counts and shares take in part of that weight.", "These states are calculated without spin–orbit coupling, which would split Se 4p.", "The remaining notes are on the crystal's structure and ground state.", "The crystal's structure is within 0.1 Å of space group P-1.", "In our tests on ten oxides and oxychlorides of divalent Cu, the gap in r²SCAN with a U missed measured ones by 0.4 eV on average, and was from 1.0 too narrow to 0.4 too wide.", "r²SCAN+U can choose the wrong magnetic order, or give one to a crystal that really has none.", "With a U, an order of the d orbitals can distort a crystal far more than it really does."], "caution": "The crystal's structure or ground state is in some doubt; see the notes after the results.", "values": {"filled_shells": {"Cu 3d": {"electrons_per_atom": 9.2, "centre_eV": -3.41, "lower_mark_eV": -5.4, "upper_mark_eV": -1.5}, "Se 4p": {"electrons_per_atom": 2.1, "centre_eV": -5.26, "lower_mark_eV": -7.2, "upper_mark_eV": -1.7}, "Cl 3p": {"electrons_per_atom": 5.6, "centre_eV": -1.65, "lower_mark_eV": -3.9, "upper_mark_eV": -0.3}, "O 2p": {"electrons_per_atom": 5.0, "centre_eV": -3.44, "lower_mark_eV": -6.9, "upper_mark_eV": -0.8}}, "shares_within_0.3_eV_of_the_valence_band_top_percent": {"Cl 3p": 41, "O 2p": 34, "Cu 3d": 19, "Se 4p": 3, "the rest": 4}, "shares_within_0.3_eV_of_the_conduction_band_bottom_percent": {"Cu 3d": 66, "O 2p": 17, "Cl 3p": 10, "Se 4p": 2, "the rest": 6}, "shares_of_the_highest_filled_state_percent": {"Cl 3p": 56, "O 2p": 20, "Cu 3d": 20, "Se 4p": 2, "the rest": 3}, "shares_of_the_lowest_empty_state_percent": {"Cu 3d": 62, "Cl 3p": 18, "O 2p": 12, "Se 4p": 1, "the rest": 6}}, "structure": {"cell": {"a": 6.291, "b": 8.148, "c": 11.67, "alpha": 88.86, "beta": 75.31, "gamma": 67.31}, "sites": [["Cu", "1a", 0, 0, 0], ["Cu", "1a", 0.002, 0.9983, 0.5007], ["Cu", "1a", 0.059, 0.355, 0.5913], ["Cu", "1a", 0.1762, 0.9488, 0.7116], ["Cu", "1a", 0.4372, 0.3362, 0.7663], ["Cu", "1a", 0.5011, 0.0004, 0.5003], ["Cu", "1a", 0.5618, 0.6645, 0.2344], ["Cu", "1a", 0.8236, 0.0517, 0.288], ["Cu", "1a", 0.9448, 0.6457, 0.4092], ["Se", "1a", 0.121, 0.6424, 0.1391], ["Se", "1a", 0.2279, 0.2242, 0.3003], ["Se", "1a", 0.7719, 0.7762, 0.7005], ["Se", "1a", 0.8775, 0.3577, 0.8614], ["Cl", "1a", 0.2011, 0.755, 0.8582], ["Cl", "1a", 0.3817, 0.2498, 0.949], ["Cl", "1a", 0.4443, 0.7011, 0.4363], ["Cl", "1a", 0.5526, 0.3002, 0.5643], ["Cl", "1a", 0.6183, 0.7504, 0.0515], ["Cl", "1a", 0.7994, 0.2452, 0.1418], ["O", "1a", 0.0188, 0.8697, 0.136], ["O", "1a", 0.0775, 0.3838, 0.4181], ["O", "1a", 0.085, 0.0833, 0.3392], ["O", "1a", 0.1146, 0.3751, 0.7534], ["O", "1a", 0.1658, 0.0993, 0.5788], ["O", "1a", 0.284, 0.6105, 0.2397], ["O", "1a", 0.4793, 0.0997, 0.3419], ["O", "1a", 0.521, 0.8991, 0.6581], ["O", "1a", 0.7153, 0.3897, 0.7605], ["O", "1a", 0.8358, 0.9015, 0.4211], ["O", "1a", 0.884, 0.626, 0.2475], ["O", "1a", 0.9116, 0.9193, 0.6625], ["O", "1a", 0.9245, 0.6172, 0.5826], ["O", "1a", 0.9812, 0.1303, 0.864]], "relaxed_in": "r²SCAN+U (U = 3 eV on Cu)", "starting_structure": "a measured one from the Crystallography Open Database"}, "ground_state": {"method": "r²SCAN+U", "program": "our DFT code", "energy_above_hull_meV_per_atom": 2, "magnetic_order": "antiferromagnetic", "kind_of_order_is_decided_in_this_method": false}, "notes_on_the_results": {"notes": ["The remaining notes are on the crystal's structure and ground state.", "The crystal's relaxation began in space group C2/m with 33 atoms in the primitive cell, and didn't keep that symmetry.", "The magnetic order is undecided, since the lowest states are too close to rank with confidence.", "In rougher runs, whose k-points may differ, another magnetic order lies only 1.5 meV per Cu above the one that is given, and has a gap in r²SCAN+U that is about 0.3 eV narrower.", "The electrons with a U may settle in several states, and this is the lowest that a search found in this cell."]}, "run_times": {"this_property": ["Our DFT code, r²SCAN+U single point with density of states (66 atoms, 36 k-points, 175-point k-mesh for the density of states, spin-polarised): 35 min on 16 vCPUs (AMD EPYC)."]}}